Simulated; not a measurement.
{"series": "Se on C's site in different crystals, at a charge of +1, as a scatterer of heat", "what_changes": "the host, in order of its own conductivity", "about": "These values are gathered from the members' own records, and the series may have further members that aren't given here. A pair of members is compared in the methods that have both. The methods disagree on it if two put it in opposite orders, each by more than any stated margin, and it's otherwise too close to tell if one is within that margin. Signs are counted likewise. A percentage is null where the mean size is within the margin. Agreement between methods doesn't show that they're right.", "quantities": [{"quantity": "the thermal resistivity that 1e20 defects per cm³ add at 300 K, in m K/kW", "methods_and_checks": ["Each value is from VASP's force constants in that method, our T-matrix for one defect, and phono3py's Boltzmann equation, with our own sum over the three lowest branches. HSE06 and PBEsol take part of their force constants from r²SCAN, so the three aren't independent. Scattering by free carriers is left out, and for dopants that give them the measured added resistivity is typically four times r²SCAN's. For other impurities r²SCAN's is typically off by a factor of 1.6, either way. Both missed our pass mark of 1.5. Defects nearly always lower the conductivity, so the tally of signs says little here."], "members": [{"member": "3C-SiC", "r²SCAN": 3.04, "HSE06": 3.06, "PBEsol": 3.39}, {"member": "diamond", "note": "It's rough in HSE06 and PBEsol, for a reason that its own record gives.", "r²SCAN": 2.2, "HSE06": 2.01, "PBEsol": 2.32}], "agreement": {"all methods": {"on_each_member's_sign": {"agree": 2, "disagree": 0}, "on_each_pair's_order": {"agree": 1, "disagree": 0}}, "HSE06 against r²SCAN": {"on_each_member's_sign": {"agree": 2, "disagree": 0}, "on_each_pair's_order": {"agree": 1, "disagree": 0}, "mean_difference": -0.085, "mean_absolute_difference_as_percent_of_the_mean_size": 4.0, "mean_absolute_difference_in_changes_between_members_as_percent_of_their_mean_size": 25.0}, "PBEsol against r²SCAN": {"on_each_member's_sign": {"agree": 2, "disagree": 0}, "on_each_pair's_order": {"agree": 1, "disagree": 0}, "mean_difference": 0.235, "mean_absolute_difference_as_percent_of_the_mean_size": 9.0, "mean_absolute_difference_in_changes_between_members_as_percent_of_their_mean_size": 27.4}}}, {"quantity": "the fall in the conductivity, as a mean over directions, at 300 K with 1e20 defects per cm³, in per cent", "methods_and_checks": ["Each value is from VASP's force constants in that method, our T-matrix for one defect, and phono3py's Boltzmann equation, with our own sum over the three lowest branches. HSE06 and PBEsol take part of their force constants from r²SCAN, so the three aren't independent. Scattering by free carriers is left out, and for dopants that give them the measured added resistivity is typically four times r²SCAN's. For other impurities r²SCAN's is typically off by a factor of 1.6, either way. Both missed our pass mark of 1.5. Defects nearly always lower the conductivity, so the tally of signs says little here."], "members": [{"member": "3C-SiC", "r²SCAN": 59.2, "HSE06": 61.3, "PBEsol": 61.1}, {"member": "diamond", "note": "It's rough in HSE06 and PBEsol, for a reason that its own record gives.", "r²SCAN": 83.2, "HSE06": 83.5, "PBEsol": 83.7}], "agreement": {"margin": 1.0, "all methods": {"on_each_member's_sign": {"agree": 2, "disagree": 0}, "on_each_pair's_order": {"agree": 1, "disagree": 0}}, "HSE06 against r²SCAN": {"on_each_member's_sign": {"agree": 2, "disagree": 0}, "on_each_pair's_order": {"agree": 1, "disagree": 0}, "mean_difference": 1.2, "mean_absolute_difference_as_percent_of_the_mean_size": 1.7, "mean_absolute_difference_in_changes_between_members_as_percent_of_their_mean_size": 7.5}, "PBEsol against r²SCAN": {"on_each_member's_sign": {"agree": 2, "disagree": 0}, "on_each_pair's_order": {"agree": 1, "disagree": 0}, "mean_difference": 1.2, "mean_absolute_difference_as_percent_of_the_mean_size": 1.7, "mean_absolute_difference_in_changes_between_members_as_percent_of_their_mean_size": 5.8}}}, {"quantity": "the guest's mean stiffness against being moved alone, as a change in per cent from that of the atom that it replaces", "methods_and_checks": ["Each value is from VASP's force constants in that method, our T-matrix for one defect, and phono3py's Boltzmann equation, with our own sum over the three lowest branches. HSE06 and PBEsol take part of their force constants from r²SCAN, so the three aren't independent. Scattering by free carriers is left out, and for dopants that give them the measured added resistivity is typically four times r²SCAN's. For other impurities r²SCAN's is typically off by a factor of 1.6, either way. Both missed our pass mark of 1.5."], "members": [{"member": "3C-SiC", "r²SCAN": -15.0, "HSE06": -16.0, "PBEsol": -17.0}, {"member": "diamond", "note": "It's rough in HSE06 and PBEsol, for a reason that its own record gives.", "r²SCAN": -4.0, "HSE06": -4.0, "PBEsol": -12.0}], "agreement": {"margin": 2.0, "all methods": {"on_each_member's_sign": {"agree": 2, "disagree": 0}, "on_each_pair's_order": {"agree": 1, "disagree": 0}}, "HSE06 against r²SCAN": {"on_each_member's_sign": {"agree": 2, "disagree": 0}, "on_each_pair's_order": {"agree": 1, "disagree": 0}, "mean_difference": -0.5, "mean_absolute_difference_as_percent_of_the_mean_size": 5.3, "mean_absolute_difference_in_changes_between_members_as_percent_of_their_mean_size": 9.1}, "PBEsol against r²SCAN": {"on_each_member's_sign": {"agree": 2, "disagree": 0}, "on_each_pair's_order": {"agree": 1, "disagree": 0}, "mean_difference": -5.0, "mean_absolute_difference_as_percent_of_the_mean_size": 52.6, "mean_absolute_difference_in_changes_between_members_as_percent_of_their_mean_size": 54.5}}}]}